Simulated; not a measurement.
{"material": "amorphous La₀.₉Al₀.₁O₁.₅ on 3C-SiC", "family": "amorphous insulators on silicon, germanium and other cubic channels", "design": {"channel": "3C-SiC", "host": "La", "guest": "Al", "share": 0.1, "nitrogen": 0}, "what": "one cell of amorphous La₀.₉Al₀.₁O₁.₅", "formula": "Al4La34O57", "method": "Quenched from the melt with the learned potential PET-MAD, which also gave the vibrations, and relaxed with its cell in r²SCAN (our DFT code). The gap with vibrations is from one snapshot, so its difference from the gap at rest is noisy. A gap is at Γ. It passes over one filled level for every 20 anions, and up to as many empty ones that are spread over fewer than ten atoms. The optical permittivity is from r²SCAN in VASP.", "check_against_measurements": {"summary": "This method failed its check, against internal photoemission from one group on 12 channels and photoemission from seven groups on silicon. Between channels, a change in the insulator's conduction edge over the channel's valence edge was 0.68 eV off (root mean square), where 0.5 was allowed and predicting no change gives 0.70. A change of insulator was 0.69 eV off for electrons, against 0.64, and 0.87 for holes, against 0.92. Without silica, both were about twice as far off as predicting no change. Against internal photoemission, the conduction edges of insulators other than silica lay 0.5 eV too low on silicon, on average, and 0.5 eV too high on germanium. Barriers for holes were 0.7 eV too high on average, and Al₂O₃'s and HfO₂'s on silicon 0.9 to 2.3 eV too high. Nine of the alloy channels weren't compared, SiGe among them. The channel's gap, which the barrier for electrons subtracts, is unchecked, as are the density, the permittivity and the bonds.", "properties": {}}, "caveats": ["By our own rule, a cell is partly crystallised if its cations' strongest Bragg peak is over half a perfect crystal's. Glassy ones have 0.15 to 0.4 of it, and some lie between.", "The hybrid's gaps of these glasses can miss those of real films by about 2 eV either way. Silica's is 9.9 eV against a measured 8.9 (Afanas'ev and Stesmans, 2000)."], "quench_ps": 13.8, "partly_crystallised": false, "density_g_cm3": 5.65, "optical_permittivity_zz": 3.887, "gap_ev": {"r2scan": 3.734, "hse06": 4.723, "dielectric_dependent_pbe0": 5.521, "dielectric_dependent_pbe0_with_vibrations": 5.201}, "cations": {"Al": {"anions_around": 4.25, "median_bond_angstrom": 1.776}, "La": {"anions_around": 6.059, "median_bond_angstrom": 2.428}}, "largest_force_left_ev_angstrom": 0.072, "structure_from_learned_potential": {"lattice_angstrom": [[11.952, 0.0, 0.0], [0.0, 11.952, 0.0], [0.0, 0.0, 11.952]], "sites_fractional": [["O", 0.6321, 0.6831, 0.0641], ["O", 0.551, 0.9809, 0.3437], ["La", 0.9112, 0.1773, 0.3994], ["La", 0.8369, 0.353, 0.1408], ["La", 0.0932, 0.7124, 0.6692], ["O", 0.1017, 0.5362, 0.5426], ["La", 0.4362, 0.4814, 0.5473], ["O", 0.1096, 0.2915, 0.3751], ["La", 0.879, 0.7358, 0.1458], ["La", 0.1142, 0.3425, 0.608], ["La", 0.4794, 0.5839, 0.1997], ["Al", 0.6959, 0.5408, 0.0336], ["O", 0.9622, 0.6292, 0.7755], ["O", 0.3742, 0.6719, 0.5231], ["La", 0.7325, 0.3627, 0.524], ["La", 0.5669, 0.2921, 0.0576], ["La", 0.3357, 0.0958, 0.1044], ["O", 0.0807, 0.8981, 0.7305], ["O", 0.6265, 0.4677, 0.1502], ["O", 0.362, 0.6896, 0.8216], ["O", 0.2803, 0.9842, 0.2474], ["La", 0.7989, 0.222, 0.8541], ["La", 0.1342, 0.0035, 0.5609], ["O", 0.5865, 0.2188, 0.8718], ["O", 0.7237, 0.1527, 0.4589], ["Al", 0.4188, 0.0084, 0.6047], ["O", 0.3237, 0.4997, 0.3098], ["O", 0.1204, 0.0744, 0.0356], ["La", 0.3823, 0.8753, 0.3709], ["O", 0.2015, 0.3628, 0.7881], ["O", 0.5696, 0.8173, 0.8714], ["Al", 0.0811, 0.2948, 0.2299], ["La", 0.7905, 0.6365, 0.6627], ["La", 0.929, 0.0615, 0.0726], ["La", 0.2141, 0.6467, 0.4181], ["O", 0.7722, 0.8167, 0.2939], ["La", 0.3222, 0.5086, 0.8834], ["O", 0.272, 0.9072, 0.9938], ["O", 0.9241, 0.7659, 0.5948], ["La", 0.9598, 0.4864, 0.395], ["La", 0.1665, 0.5707, 0.1521], ["La", 0.1393, 0.2826, 0.9604], ["La", 0.6772, 0.9788, 0.5657], ["O", 0.9357, 0.3084, 0.5378], ["O", 0.5061, 0.9916, 0.0436], ["O", 0.5923, 0.5673, 0.6452], ["O", 0.8123, 0.5378, 0.5012], ["O", 0.1482, 0.4805, 0.9825], ["O", 0.8368, 0.5548, 0.0832], ["O", 0.5422, 0.359, 0.4445], ["O", 0.4261, 0.4143, 0.7272], ["O", 0.9503, 0.3271, 0.9476], ["O", 0.4742, 0.4275, 0.9659], ["La", 0.5517, 0.0307, 0.8569], ["La", 0.4135, 0.7855, 0.9927], ["O", 0.4965, 0.8902, 0.5647], ["O", 0.0521, 0.6956, 0.0605], ["La", 0.5006, 0.7397, 0.6857], ["O", 0.7286, 0.0359, 0.7497], ["O", 0.3773, 0.0055, 0.746], ["O", 0.7972, 0.8301, 0.9637], ["O", 0.008, 0.6618, 0.312], ["La", 0.6257, 0.8961, 0.1932], ["O", 0.8238, 0.3508, 0.335], ["O", 0.484, 0.7791, 0.222], ["O", 0.025, 0.4274, 0.199], ["O", 0.9698, 0.91, 0.1924], ["O", 0.7028, 0.8112, 0.6656], ["O", 0.9573, 0.0059, 0.4809], ["O", 0.3074, 0.1725, 0.916], ["O", 0.7118, 0.6082, 0.8805], ["O", 0.1396, 0.8137, 0.4954], ["O", 0.7181, 0.4015, 0.9683], ["O", 0.2097, 0.278, 0.1612], ["La", 0.3495, 0.2341, 0.7292], ["La", 0.9367, 0.8222, 0.4111], ["O", 0.9352, 0.0582, 0.8764], ["O", 0.1685, 0.1483, 0.6892], ["O", 0.3473, 0.6128, 0.0645], ["La", 0.5426, 0.1689, 0.397], ["O", 0.2474, 0.7394, 0.2556], ["La", 0.9628, 0.5294, 0.9329], ["La", 0.3083, 0.313, 0.3385], ["La", 0.1826, 0.013, 0.8551], ["Al", 0.6804, 0.7435, 0.9344], ["O", 0.7537, 0.3563, 0.7171], ["O", 0.2995, 0.3289, 0.5381], ["O", 0.4512, 0.2209, 0.2215], ["O", 0.5223, 0.1125, 0.5965], ["La", 0.6045, 0.4378, 0.8067], ["O", 0.3206, 0.0258, 0.4982], ["O", 0.9709, 0.2027, 0.2025], ["La", 0.1532, 0.8708, 0.1489], ["La", 0.8713, 0.9058, 0.7868], ["O", 0.7621, 0.1815, 0.0576]]}, "structure_after_r2scan": {"lattice_angstrom": [[12.365, -0.216, -0.529], [-0.216, 12.328, 0.418], [-0.529, 0.418, 11.112]], "sites_fractional": [["O", 0.6504, 0.6555, 0.0805], ["O", 0.5822, 0.9468, 0.3297], ["La", 0.9249, 0.1785, 0.4407], ["La", 0.8383, 0.3398, 0.1521], ["La", 0.1027, 0.7444, 0.7319], ["O", 0.1424, 0.5497, 0.547], ["La", 0.4245, 0.5165, 0.5165], ["O", 0.1614, 0.2462, 0.4113], ["La", 0.8742, 0.7108, 0.1625], ["La", 0.1561, 0.3342, 0.5982], ["La", 0.5006, 0.5541, 0.2137], ["Al", 0.699, 0.5248, 0.0313], ["O", 0.9425, 0.635, 0.7553], ["O", 0.3798, 0.7068, 0.4936], ["La", 0.6994, 0.3934, 0.4932], ["La", 0.5578, 0.2819, 0.0453], ["La", 0.329, 0.0659, 0.1179], ["O", 0.0432, 0.8813, 0.8223], ["O", 0.6223, 0.4431, 0.1372], ["O", 0.285, 0.7166, 0.8177], ["O", 0.2546, 0.9477, 0.2833], ["La", 0.7788, 0.2192, 0.8544], ["La", 0.19, 0.0386, 0.4852], ["O", 0.5759, 0.189, 0.8747], ["O", 0.7942, 0.0373, 0.4222], ["Al", 0.4625, 0.0615, 0.5577], ["O", 0.3307, 0.4945, 0.318], ["O", 0.1169, 0.0866, 0.0654], ["La", 0.4131, 0.8558, 0.3533], ["O", 0.2166, 0.3507, 0.7992], ["O", 0.5241, 0.7891, 0.9012], ["Al", 0.1018, 0.3053, 0.2743], ["La", 0.7697, 0.659, 0.6412], ["La", 0.9413, 0.0777, 0.1132], ["La", 0.1898, 0.7038, 0.4317], ["O", 0.7754, 0.7928, 0.3015], ["La", 0.3119, 0.515, 0.8625], ["O", 0.2447, 0.9151, 0.9974], ["O", 0.8469, 0.8413, 0.6047], ["La", 0.9746, 0.5132, 0.4364], ["La", 0.1938, 0.5449, 0.1658], ["La", 0.1357, 0.2907, 0.9795], ["La", 0.6772, 0.9419, 0.5566], ["O", 0.9699, 0.3396, 0.5376], ["O", 0.481, 0.9646, 0.0569], ["O", 0.6137, 0.5335, 0.5887], ["O", 0.8098, 0.5513, 0.4833], ["O", 0.1404, 0.4852, 0.969], ["O", 0.8371, 0.5319, 0.0932], ["O", 0.5266, 0.4065, 0.388], ["O", 0.4377, 0.5675, 0.7233], ["O", 0.9453, 0.324, 0.9709], ["O", 0.4492, 0.378, 0.8959], ["La", 0.56, 0.0034, 0.8645], ["La", 0.3702, 0.7785, 0.015], ["O", 0.4735, 0.9182, 0.5507], ["O", 0.0316, 0.6764, 0.06], ["La", 0.4498, 0.7564, 0.692], ["O", 0.7173, 0.0275, 0.759], ["O", 0.4328, 0.0626, 0.7102], ["O", 0.7478, 0.8294, 0.972], ["O", 0.0072, 0.7022, 0.3426], ["La", 0.6356, 0.853, 0.1717], ["O", 0.7737, 0.2775, 0.3465], ["O", 0.4885, 0.7463, 0.216], ["O", 0.0473, 0.437, 0.2679], ["O", 0.9465, 0.8962, 0.1642], ["O", 0.6419, 0.7834, 0.695], ["O", 0.0218, 0.0312, 0.3895], ["O", 0.2908, 0.1592, 0.9352], ["O", 0.6924, 0.602, 0.8754], ["O", 0.1346, 0.8401, 0.5465], ["O", 0.7123, 0.3924, 0.9544], ["O", 0.2088, 0.3159, 0.1781], ["La", 0.3744, 0.2311, 0.7711], ["La", 0.923, 0.8714, 0.4144], ["O", 0.9291, 0.0736, 0.8928], ["O", 0.1646, 0.1354, 0.6648], ["O", 0.3626, 0.5788, 0.0575], ["La", 0.6377, 0.1318, 0.3183], ["O", 0.2446, 0.7239, 0.2238], ["La", 0.9603, 0.5321, 0.9357], ["La", 0.3637, 0.291, 0.3548], ["La", 0.1302, 0.0427, 0.858], ["Al", 0.6507, 0.7261, 0.9305], ["O", 0.7179, 0.3347, 0.6967], ["O", 0.3537, 0.3444, 0.5783], ["O", 0.4638, 0.1981, 0.2083], ["O", 0.5862, 0.1191, 0.512], ["La", 0.5965, 0.4486, 0.7794], ["O", 0.3608, 0.1136, 0.4543], ["O", 0.9821, 0.2277, 0.2374], ["La", 0.1247, 0.8513, 0.1378], ["La", 0.8556, 0.9081, 0.8224], ["O", 0.7511, 0.1749, 0.0912]]}, "run_times": ["r²SCAN and HSE06 on the channel's crystal in our DFT code (8 atoms): 9 s on 16 vCPUs (AMD EPYC).", "melt, quench and vibrations of the glass with PET-MAD, 6 runs (95 atoms): 807 to 944 s each on 4 vCPUs (Intel Xeon).", "r²SCAN relaxation of the glass in our DFT code, 6 runs (95 atoms): 131 to 1,472 s each on 16 vCPUs (AMD EPYC, Intel Xeon).", "levels of the glass in our DFT code, once with HSE06 and twice with dielectric-dependent PBE0, 6 runs (95 atoms): 270 to 1,296 s each on 16 vCPUs (AMD EPYC, Intel Xeon).", "melt and quench of the insulator on the channel with PET-MAD, 10 runs (225 atoms): 466 to 1,820 s each on 16 vCPUs (AMD EPYC, Intel Xeon).", "r²SCAN relaxation of the stack in our DFT code, 10 runs (225 atoms): 111 to 300 s each on 16 vCPUs (AMD EPYC, Intel Xeon)."]}